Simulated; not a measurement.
{"formula": "LiVO2(IO3)2", "space_group": "P2_1/c", "property": "elastic stiffness", "method": {"name": "r²SCAN, from the stresses under strains of about 1% with the atoms relaxed, at 0 K", "program": "dft", "known_error": "In our tests of r²SCAN on semiconductors and insulators without moments, the bulk modulus was typically 6% from the measured one (167 crystals), and the shear modulus 4%, mostly too high (57)."}, "notes": ["The constants are the independent ones, in Voigt's notation, with x along a and y in the plane of a and b.", "The first three moduli are a polycrystal's, as Hill's means of Reuss's and Voigt's bounds, and they give the sound speeds and the Debye temperature. The hydrostatic bulk modulus is a single crystal's, in the limit of zero pressure. The minimum conductivity is Cahill's estimate of what vibrations alone would carry in the same solid fully disordered, at high temperature, and isn't the crystal's.", "An elastically stable crystal can still have unstable vibrations.", "The values leave out spin–orbit coupling.", "The remaining notes are on the crystal's structure and ground state.", "In a chromate or an alkali metal's vanadate, the gap in r²SCAN can be too wide, as four were by 15 to 23% in our tests."], "values": {"bulk_modulus_GPa": 45.2, "shear_modulus_GPa": 33.2, "young_modulus_GPa": 80.1, "poisson_ratio": 0.2, "elastically_stable": true, "elastic_constants_GPa": {"C11": 81.2, "C12": 21.1, "C13": 31.0, "C22": 64.2, "C23": 23.9, "C33": 143, "C44": 37.0, "C55": 38.9, "C66": 27.9, "C15": 15.0, "C25": 4.0, "C35": 9.9, "C46": 6.7}, "density_g_per_cm3": 4.67, "hydrostatic_bulk_modulus_GPa": 41.4, "bulk_modulus_bounds_GPa": [41.4, 48.9], "shear_modulus_bounds_GPa": [31.5, 34.9], "universal_anisotropy_index": 0.72, "bulk_over_shear_modulus": 1.36, "young_moduli_along_x_y_z_GPa": [66.3, 56.8, 127], "linear_compressibilities_along_x_y_z_per_TPa": [8.98, 11.7, 3.48], "longitudinal_sound_speed_km_per_s": 4.38, "transverse_sound_speed_km_per_s": 2.67, "mean_sound_speed_km_per_s": 2.95, "debye_temperature_K": 373, "minimum_lattice_thermal_conductivity_W_per_m_K": 0.98}, "structure": {"cell": {"a": 10.007, "b": 5.183, "c": 13.721, "beta": 118.45}, "sites": [["Li", "4e", 0.2388, 0.2345, 0.4349], ["V", "4e", 0.2684, 0.7224, 0.0498], ["I", "4e", 0.0735, 0.1852, 0.1681], ["I", "4e", 0.4174, 0.7033, 0.329], ["O", "4e", 0.0793, 0.0687, 0.2932], ["O", "4e", 0.1167, 0.5545, 0.4341], ["O", "4e", 0.1533, 0.0172, 0.529], ["O", "4e", 0.1877, 0.5744, 0.6567], ["O", "4e", 0.3079, 0.0769, 0.8249], ["O", "4e", 0.3613, 0.6208, 0.9855], ["O", "4e", 0.3921, 0.0941, 0.0779], ["O", "4e", 0.4258, 0.6329, 0.1983]], "relaxed_in": "r²SCAN", "starting_structure": "a measured one from the Crystallography Open Database"}, "ground_state": {"method": "r²SCAN", "program": "dft", "energy_above_hull_meV_per_atom": 0, "magnetic_order": "none"}, "run_times": {"this_property": ["r²SCAN relaxation in a fixed cell for the elastic constants, 9 runs (48 atoms, 36 k-points): from 31 s (4 steps) to 2.7 min (9 steps) on 16 vCPUs, summing to 17 min."]}}